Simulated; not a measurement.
{"material": "amorphous Si₇₁Na₁₉Al₁₀ oxide", "nominal_atomic_percent": {"Al": 3.75, "Na": 7.13, "O": 62.48, "Si": 26.64}, "how_its_cells_were_made": "The learned potential PET-MAD-S 1.6 cooled 6 melts of about 100 atoms (starting temperature 4000 to 4500 K) at 88 to 99 K/ps, with its pressure corrected to DFT's, to 45% of their starting temperature, and then to 300 K in a few ps. VASP, in r²SCAN+rVV10 without spin, then relaxed each glass's atoms and volume at 0 K. Springs kept the hot anions from pairing. So fast a quench leaves more disorder than a real glass has, and the composition may really crystallise or unmix.", "cell": "Number 2 of 6. One cell's values scatter about the glass's.", "atoms_in_the_cell": {"Al": 5, "Na": 7, "O": 63, "Si": 26}, "structure": {"method": "A learned potential's quench, last relaxed in r²SCAN+rVV10 by our DFT code.", "cubic_cell_side_angstrom": 11.295, "positions_angstrom": {"Al": [[9.92, 8.39, 8.08], [6.82, 8.42, 2.18], [8.6, 3.22, 7.04], [3.05, 5.82, 11.09], [4.89, 4.14, 4.54]], "Na": [[5.55, 1.68, 6.85], [2.4, 8.0, 8.6], [7.62, 5.32, 10.16], [10.21, 8.47, 1.7], [5.02, 7.15, 4.73], [4.22, 1.57, 10.24], [10.91, 6.95, 4.96]], "O": [[10.25, 2.87, 3.3], [9.21, 10.26, 5.13], [9.24, 9.57, 9.13], [8.56, 2.71, 5.37], [5.86, 2.37, 1.94], [9.32, 10.6, 0.37], [6.21, 8.68, 0.57], [3.49, 6.04, 7.86], [5.91, 4.05, 5.97], [8.01, 4.83, 7.36], [6.59, 7.38, 9.51], [1.35, 5.17, 6.39], [0.06, 0.07, 6.37], [5.69, 4.67, 8.55], [0.06, 4.59, 1.67], [3.65, 4.36, 10.21], [10.38, 4.56, 5.28], [7.13, 11.23, 4.0], [10.8, 8.79, 6.58], [0.26, 9.79, 4.2], [10.57, 5.17, 9.65], [6.16, 6.66, 6.9], [0.33, 2.79, 9.94], [4.76, 0.14, 3.01], [4.46, 6.83, 11.0], [1.84, 10.89, 2.21], [9.56, 0.18, 2.83], [3.41, 3.7, 7.52], [2.76, 9.93, 4.72], [5.73, 5.03, 3.32], [5.03, 10.86, 5.5], [7.44, 2.29, 8.01], [2.25, 5.92, 1.32], [2.69, 0.59, 6.54], [10.63, 1.47, 0.69], [10.84, 0.25, 9.7], [1.23, 3.97, 4.0], [8.15, 1.67, 1.23], [0.91, 2.62, 6.21], [0.24, 7.02, 2.88], [3.57, 1.58, 1.42], [1.7, 0.86, 11.15], [7.32, 6.76, 2.23], [8.19, 0.6, 9.8], [6.25, 9.21, 7.66], [8.34, 4.72, 3.58], [3.68, 5.24, 5.23], [8.29, 9.23, 2.75], [10.17, 3.21, 7.78], [11.17, 6.82, 0.32], [3.67, 9.55, 7.29], [8.46, 7.61, 7.59], [6.57, 2.52, 10.64], [4.29, 2.59, 3.98], [1.42, 0.86, 4.33], [5.0, 0.22, 8.54], [11.15, 7.62, 9.01], [5.72, 9.01, 3.52], [1.25, 2.25, 2.08], [8.94, 3.17, 10.04], [4.6, 9.09, 9.71], [1.79, 6.25, 9.95], [7.32, 4.32, 1.19]], "Si": [[0.23, 1.35, 10.65], [8.54, 10.52, 3.68], [9.39, 10.84, 10.02], [0.67, 6.14, 1.65], [0.21, 6.46, 10.05], [5.47, 8.0, 10.6], [1.25, 1.09, 5.93], [7.15, 5.22, 2.59], [4.61, 1.71, 2.67], [7.01, 2.74, 0.92], [3.51, 10.56, 6.03], [5.66, 10.55, 4.01], [1.59, 10.64, 3.79], [0.61, 4.04, 5.49], [2.96, 5.05, 6.64], [10.73, 10.06, 5.61], [0.38, 3.42, 2.71], [2.05, 1.04, 1.44], [4.08, 4.68, 8.71], [7.76, 2.11, 9.55], [10.37, 3.61, 9.31], [6.46, 5.04, 7.12], [4.96, 9.96, 8.36], [6.92, 7.75, 7.92], [9.39, 0.66, 1.31], [9.3, 3.68, 4.34]]}}, "density": {"method": "The volume that VASP's r²SCAN+rVV10 gave after the learned potential's quench.", "known_error": "It was 4% from the measured density (root mean square) in 45 oxide glasses and dense films.", "g_per_cm3": 2.34}, "thermal_conductivity": {"method": "Calculated by the harmonic theory of Allen and Feldman, in r²SCAN+rVV10 without spin, by our plane-wave PAW DFT code. That relaxed the cell's atoms again at its volume, to 0.003 eV/Å, and found its force constants by perturbation theory, at 500 eV and Γ. They were interpolated to 4×4×4 wavevectors, with the long-ranged forces of the Born charges. A mode's diffusivity sums its couplings to the others by the heat flux, and we gave that sum's delta function a Gaussian's standard deviation of 1.4 meV, which is four spacings of the lower half of the modes. The modes have Bose–Einstein statistics, and the structure is frozen at every temperature. Anharmonicity, the long free paths of sound waves, any electrons' heat and a film's interfaces are left out.", "known_error": "It usually reads low, and it failed its check on films. For about 55 bulk oxide glasses at room temperature, it gave a median 0.8 of the measured value, and 0.65 to 1.1 for eight in ten. About a quarter of those were measured as diffusivities, which we multiplied by our own heat capacities. For 19 oxide and nitride films the median was 0.8 too, but that range was 0.5 to 1.6, and it predicted the changes between one laboratory's films no better than assuming none. In–Zn and In–Ga–Zn oxides read 0.45 to 0.75, and no oxide of Hf or Zr could be checked. Other temperatures are nearly unchecked, and the cold values can be much lower still, as Si₃N₄'s was at 100 K.", "at_300_k_w_per_m_k": 0.827, "along_x_y_and_z_at_300_k_w_per_m_k": [0.928, 0.726, 0.827], "by_temperature_w_per_m_k": {"100 K": 0.432, "150 K": 0.587, "200 K": 0.693, "250 K": 0.77, "300 K": 0.827, "400 K": 0.905, "500 K": 0.953, "600 K": 0.984}}, "dielectric_response": {"method": "Perturbation theory in r²SCAN+rVV10 by our DFT code, on a shifted 2×2×2 mesh, with the ions' part from the harmonic modes at Γ. One soft mode can dominate that part in a cell.", "known_error": "These weren't themselves checked against measurements. In 356 oxide cells both constants were a median 2% above those of a method in VASP, whose static constant erred by about 25% against measured oxides. That one was 1.6 to 1.8 times too high for five of nine films with much La or Zr, and only 0.4 to 0.6 of the four highest measured constants, those of Nb₂O₅, SrTa₂O₆, LaLuO₃ and a bismuth borate.", "electronic_dielectric_constant": 2.21, "static_dielectric_constant": 5.85, "mean_born_charges_e": {"Al": 2.63, "Na": 1.12, "O": -1.58, "Si": 3.03}}, "run_times": ["r²SCAN+rVV10 relaxation, perturbation theory with a field and Allen–Feldman sums in our DFT code (101 atoms): 417 s on 16 vCPUs (AMD EPYC)."]}